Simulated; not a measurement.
{"material": "amorphous SiO₂/largely crystalline HfO₂ with an oxide layer of 75% Be and 25% Y", "family": "dipole layers between amorphous silica and largely crystalline hafnia", "design": {"dopant": "Be", "codopant": "Y", "share": 25}, "added_cations_1e14_per_cm2": {"Be": 5.44, "Y": 1.81}, "method": "Learned potentials made this structure. NEP89 quenched the two films, and PET-MAD relaxed them, and then, with every mass set to 25 u, melted the middle of the stack at 5000 K, held it at 3200 K for 4.5 ps, cooled it to 1400 K in 9 ps and then to 100 K, and relaxed it. r²SCAN at 500 eV (PAW, Γ point, dipole correction) then relaxed it for up to 12 steps, towards 0.12 eV/Å. Atoms tagged 0 stayed where the potentials put them, and those tagged 2 moved as one body. The undoped stacks' and crystalline oxides' values were calculated beforehand in the DFT code, with the same PAW files. A threshold shift is the vacuum step of a blank, which is the same stack with a layer of HfO₂, less this stack's.", "check_against_measurements": "This method missed its check: for six elements, differences between mean shifts were 0.32 V off, where 0.25 was allowed and predicting no change gives 0.44. That supports a large change's direction, and not its size. The other quantities are unchecked. No measured shift was compared for Be. Measured with Y alone, in other stacks: −0.14 V for 0.1 nm of its oxide, and −0.22 V for 0.7 nm (Zheng et al., IEEE Transactions on Electron Devices, 2022).", "limits": "There is no silicon channel, gate metal or fixed charge, and the layer was put at the interface by hand. The potentials have no explicit long-range electrostatics. PET-MAD's energies favour large dipoles more than r²SCAN's do, so it probably exaggerates differences between layers. The slab's free faces can set its gap. The melt's height is fixed by an assumed volume for each oxide, which the added thickness mostly repeats.", "note": "This is one small glass. Its step scatters from glass to glass by 0.6 to 1.2 V, depending on the layer, so only the mean of many is a prediction. A state's shares are as the DFT code divides it among the atoms, and another division would give other shares.", "zero_of_the_shifts": "The blank only adds HfO₂ to HfO₂, which should shift nothing, yet its vacuum step lies 0.26 ± 0.05 V from that of the stack with no layer, for an unknown cause. So the zero of these shifts is unsure by about that much, and those from the blank were mostly more negative than the measured ones. This layer's mean shift is negative from the blank and positive from the stack with no layer, so the calculation doesn't show which way it moves a threshold.", "threshold_shift_of_all_cells_V": {"mean": -0.084, "standard_error": 0.073, "cells": 128, "mean_from_the_stack_with_no_layer": 0.18}, "r2SCAN": {"vacuum_step_hafnia_less_silica_eV": -1.256, "slab_gap_eV": 3.97, "highest_filled_state_shares": {"Si": 0.0, "O": 0.94, "Hf": 0.06, "Be": 0.0, "Y": 0.0}, "lowest_empty_state_shares": {"Si": 0.0, "O": 0.41, "Hf": 0.59, "Be": 0.0, "Y": 0.0}, "threshold_shift_V": -1.146, "largest_force_left_eV_per_angstrom": 0.063, "dopants": {"Be": {"effective_coordination_number": 3.66, "oxygen_bond_angstrom": 1.618, "share_of_its_oxygens_on_Si": 0.25, "share_of_its_oxygens_on_Hf": 0.8}, "Y": {"effective_coordination_number": 4.21, "oxygen_bond_angstrom": 2.174, "share_of_its_oxygens_on_Si": 0.67, "share_of_its_oxygens_on_Hf": 0.44}}, "Si_O_Si_bridges": 42, "oxygens_on_one_Si": 12, "O_O_bonds": 0}, "structure_from_the_learned_potentials": {"cell_angstrom": [10.5, 10.5, 28.0], "elements": "Si O O O O O Si Si Si O O Si O O O O Si O Si O O Si Si O O O Si O O Si O O Si Si O Si O Si O O Si Si Si O O O O O Si O O O O O O O O O Si O O O Si O Si O Si O O O Si O Hf Hf Hf O O O O O O O O O O O O Hf Hf Hf O O Hf Hf Hf O Hf Hf O Hf Hf O O O O O Hf O O O Hf Hf O Hf O O O Hf O Hf O O O O O O O O Hf O O O O O O Hf Hf Hf O Hf O O O O O Be O Be O Be O Be O O Y Be Y Be O O O", "tags": "11100010111010010101100000010100011110001100100101010010101101101001010122221122211221111112112221212121112211112111221221111222221221212221112211111111111111111", "positions_angstrom": [[0.189, 4.387, 10.391], [9.32, 5.067, 9.816], [4.369, 0.132, 9.97], [1.648, 9.165, 5.668], [3.771, 7.743, 5.29], [7.476, 1.032, 5.931], [3.654, 0.933, 11.227], [8.667, 5.42, 8.344], [4.626, 9.263, 13.217], [10.46, 1.28, 12.983], [5.549, 6.413, 11.591], [5.131, 8.196, 6.077], [3.073, 5.654, 11.709], [7.151, 5.95, 8.224], [3.136, 3.356, 7.233], [6.086, 8.865, 12.721], [9.757, 3.975, 6.322], [7.183, 4.627, 16.17], [4.71, 3.02, 7.205], [2.089, 3.636, 13.145], [1.516, 4.341, 9.419], [0.182, 9.459, 6.284], [2.316, 7.725, 5.986], [6.136, 0.165, 7.953], [9.752, 8.157, 5.946], [8.655, 4.036, 7.51], [6.038, 0.501, 6.393], [8.57, 8.227, 11.986], [9.465, 2.635, 5.516], [1.913, 5.124, 12.68], [4.958, 1.707, 6.267], [1.26, 6.576, 5.567], [10.224, 6.617, 6.131], [4.033, 6.912, 11.479], [6.619, 1.48, 10.239], [5.615, 2.748, 10.285], [4.616, 9.563, 14.8], [5.891, 5.716, 7.235], [1.317, 1.88, 8.535], [0.708, 3.971, 7.039], [5.987, 0.131, 9.562], [6.291, 5.058, 12.154], [0.189, 0.71, 8.693], [9.818, 6.382, 7.703], [7.855, 0.204, 12.53], [0.458, 9.828, 7.86], [9.933, 0.17, 5.568], [6.314, 4.067, 10.845], [9.016, 1.282, 6.284], [2.059, 1.17, 11.296], [6.062, 6.858, 6.061], [10.378, 0.432, 10.258], [9.345, 1.273, 7.905], [4.539, 5.926, 8.127], [3.691, 7.561, 10.019], [2.402, 7.455, 7.596], [9.518, 9.703, 15.198], [9.585, 5.311, 5.393], [0.457, 1.426, 11.428], [4.34, 2.401, 11.237], [4.741, 8.423, 7.648], [3.985, 0.056, 12.531], [0.205, 8.616, 15.234], [5.104, 2.772, 8.749], [7.402, 9.308, 11.837], [5.697, 9.625, 5.57], [1.774, 3.389, 8.104], [0.522, 5.326, 11.717], [5.662, 4.224, 6.635], [3.674, 7.93, 12.787], [3.788, 7.325, 8.403], [6.829, 9.453, 10.295], [4.421, 4.565, 22.27], [7.921, 9.818, 22.288], [6.171, 1.901, 21.174], [7.921, 0.786, 20.896], [2.38, 10.148, 18.239], [1.628, 6.172, 13.892], [6.173, 8.523, 22.658], [4.422, 3.312, 20.686], [7.925, 8.567, 20.703], [5.733, 1.725, 19.06], [5.083, 1.641, 14.805], [6.169, 5.712, 22.703], [6.168, 0.466, 22.71], [9.864, 1.654, 15.82], [4.607, 0.421, 16.862], [3.249, 6.617, 17.468], [4.812, 10.241, 18.738], [7.039, 5.62, 17.981], [6.757, 9.907, 18.48], [4.421, 0.785, 20.888], [0.604, 5.242, 18.533], [1.393, 1.5, 17.83], [4.421, 9.819, 22.285], [0.921, 0.786, 20.889], [0.921, 4.566, 22.276], [9.034, 3.519, 16.42], [4.423, 8.564, 20.702], [5.956, 3.43, 15.004], [7.92, 4.565, 22.274], [10.454, 2.904, 10.953], [2.671, 0.469, 22.706], [7.189, 0.145, 15.623], [3.159, 7.476, 15.612], [8.065, 2.113, 17.747], [2.673, 7.155, 21.183], [9.668, 3.273, 22.649], [0.414, 3.293, 17.688], [4.459, 3.175, 16.61], [4.314, 3.71, 18.562], [0.498, 8.797, 18.639], [9.674, 8.525, 22.659], [8.425, 0.12, 17.284], [2.676, 4.851, 18.658], [10.077, 7.124, 14.992], [7.922, 6.04, 20.89], [9.67, 1.904, 21.178], [2.378, 1.327, 16.001], [9.673, 7.156, 21.184], [2.673, 5.714, 22.703], [4.228, 8.519, 17.655], [8.92, 8.854, 18.094], [9.03, 4.977, 17.908], [10.308, 0.369, 18.37], [2.672, 3.273, 22.641], [0.916, 3.313, 20.692], [9.672, 0.468, 22.71], [2.671, 1.902, 21.172], [7.921, 3.313, 20.688], [2.866, 2.135, 19.01], [9.671, 5.713, 22.704], [0.923, 6.038, 20.89], [2.207, 7.379, 19.001], [0.922, 8.564, 20.702], [8.6, 0.826, 14.225], [0.921, 9.82, 22.284], [6.172, 7.156, 21.182], [6.17, 3.271, 22.643], [3.062, 9.453, 16.282], [10.086, 6.996, 19.12], [7.791, 2.651, 14.652], [4.422, 6.038, 20.885], [2.671, 8.526, 22.656], [1.524, 8.872, 14.294], [6.938, 2.597, 18.633], [7.77, 5.355, 12.65], [2.435, 7.539, 14.212], [10.356, 4.375, 15.078], [0.563, 5.809, 15.347], [6.668, 7.286, 19.008], [7.595, 8.593, 19.015], [6.381, 4.039, 18.866], [0.986, 8.748, 16.676], [1.049, 2.488, 14.568], [5.597, 0.273, 15.446], [9.396, 6.559, 12.903], [4.051, 1.751, 16.065], [1.267, 5.915, 16.787], [4.941, 5.607, 17.607], [5.455, 4.423, 13.4]]}, "structure_after_r2SCAN": {"cell_angstrom": [10.5, 10.5, 28.0], "elements": "Si O O O O O Si Si Si O O Si O O O O Si O Si O O Si Si O O O Si O O Si O O Si Si O Si O Si O O Si Si Si O O O O O Si O O O O O O O O O Si O O O Si O Si O Si O O O Si O Hf Hf Hf O O O O O O O O O O O O Hf Hf Hf O O Hf Hf Hf O Hf Hf O Hf Hf O O O O O Hf O O O Hf Hf O Hf O O O Hf O Hf O O O O O O O O Hf O O O O O O Hf Hf Hf O Hf O O O O O Be O Be O Be O Be O O Y Be Y Be O O O", "tags": "11100010111010010101100000010100011110001100100101010010101101101001010122221122211221111112112221212121112211112111221221111222221221212221112211111111111111111", "positions_angstrom": [[0.206, 4.376, 10.359], [9.337, 5.07, 9.81], [4.437, 0.086, 9.965], [1.648, 9.165, 5.668], [3.771, 7.743, 5.29], [7.476, 1.032, 5.931], [3.703, 0.9, 11.194], [8.667, 5.42, 8.344], [4.713, 9.215, 13.105], [10.566, 1.269, 12.913], [5.629, 6.388, 11.457], [5.131, 8.196, 6.077], [3.159, 5.593, 11.588], [7.151, 5.95, 8.224], [3.136, 3.356, 7.233], [6.153, 8.858, 12.547], [9.757, 3.975, 6.322], [7.323, 4.6, 15.969], [4.71, 3.02, 7.205], [2.164, 3.544, 12.966], [1.538, 4.352, 9.401], [0.182, 9.459, 6.284], [2.316, 7.725, 5.986], [6.136, 0.165, 7.953], [9.752, 8.157, 5.946], [8.655, 4.036, 7.51], [6.038, 0.501, 6.393], [8.627, 8.125, 11.834], [9.465, 2.635, 5.516], [2.015, 5.055, 12.573], [4.958, 1.707, 6.267], [1.26, 6.576, 5.567], [10.224, 6.617, 6.131], [4.106, 6.865, 11.406], [6.675, 1.453, 10.205], [5.669, 2.714, 10.261], [4.786, 9.506, 14.681], [5.891, 5.716, 7.235], [1.317, 1.88, 8.535], [0.708, 3.971, 7.039], [6.043, 0.101, 9.546], [6.343, 5.041, 12.065], [0.189, 0.71, 8.693], [9.818, 6.382, 7.703], [7.99, 0.13, 12.371], [0.458, 9.828, 7.86], [9.933, 0.17, 5.568], [6.394, 4.033, 10.778], [9.016, 1.282, 6.284], [2.118, 1.176, 11.176], [6.062, 6.858, 6.061], [10.396, 0.407, 10.249], [9.345, 1.273, 7.905], [4.539, 5.926, 8.127], [3.706, 7.586, 10.003], [2.402, 7.455, 7.596], [9.642, 9.656, 14.97], [9.585, 5.311, 5.393], [0.527, 1.426, 11.362], [4.426, 2.348, 11.243], [4.741, 8.423, 7.648], [3.96, -0.014, 12.488], [0.336, 8.585, 15.024], [5.104, 2.772, 8.749], [7.503, 9.245, 11.697], [5.697, 9.625, 5.57], [1.774, 3.389, 8.104], [0.594, 5.301, 11.67], [5.662, 4.224, 6.635], [3.782, 7.856, 12.726], [3.788, 7.325, 8.403], [6.932, 9.403, 10.161], [4.576, 4.544, 22.047], [8.076, 9.796, 22.065], [6.325, 1.879, 20.95], [8.076, 0.764, 20.672], [2.522, 10.118, 18.078], [1.808, 6.082, 13.808], [6.327, 8.502, 22.434], [4.576, 3.291, 20.462], [8.079, 8.546, 20.479], [5.893, 1.734, 18.849], [5.237, 1.586, 14.626], [6.323, 5.691, 22.479], [6.322, 0.445, 22.486], [9.965, 1.595, 15.659], [4.757, 0.402, 16.699], [3.417, 6.593, 17.272], [4.957, 10.224, 18.565], [7.204, 5.615, 17.767], [6.899, 9.896, 18.315], [4.576, 0.763, 20.665], [0.772, 5.208, 18.323], [1.545, 1.46, 17.671], [4.575, 9.798, 22.062], [1.075, 0.765, 20.665], [1.075, 4.545, 22.052], [9.152, 3.491, 16.222], [4.578, 8.543, 20.478], [6.076, 3.394, 14.836], [8.074, 4.543, 22.05], [10.469, 2.886, 10.89], [2.825, 0.448, 22.483], [7.328, 0.115, 15.472], [3.292, 7.47, 15.445], [8.212, 2.109, 17.567], [2.827, 7.134, 20.959], [9.822, 3.252, 22.425], [0.602, 3.256, 17.424], [4.596, 3.134, 16.409], [4.487, 3.692, 18.352], [0.641, 8.764, 18.428], [9.828, 8.504, 22.435], [8.573, 0.112, 17.116], [2.843, 4.824, 18.453], [10.207, 7.083, 14.848], [8.076, 6.019, 20.667], [9.825, 1.882, 20.954], [2.531, 1.264, 15.837], [9.827, 7.135, 20.96], [2.827, 5.692, 22.48], [4.373, 8.497, 17.488], [9.06, 8.832, 17.885], [9.19, 4.938, 17.705], [10.44, 0.354, 18.216], [2.827, 3.252, 22.417], [1.071, 3.292, 20.468], [9.826, 0.447, 22.486], [2.826, 1.881, 20.948], [8.075, 3.292, 20.465], [3.038, 2.102, 18.805], [9.825, 5.692, 22.48], [1.077, 6.016, 20.666], [2.34, 7.333, 18.788], [1.076, 8.542, 20.478], [8.722, 0.793, 14.056], [1.075, 9.799, 22.061], [6.326, 7.134, 20.958], [6.324, 3.25, 22.419], [3.214, 9.437, 16.128], [10.231, 6.965, 18.898], [7.911, 2.621, 14.467], [4.577, 6.017, 20.661], [2.826, 8.504, 22.432], [1.621, 8.791, 14.045], [7.1, 2.614, 18.45], [7.808, 5.314, 12.61], [2.567, 7.492, 14.052], [10.473, 4.355, 14.882], [0.713, 5.773, 15.169], [6.808, 7.274, 18.796], [7.736, 8.578, 18.805], [6.546, 4.05, 18.67], [1.124, 8.779, 16.458], [1.182, 2.466, 14.48], [5.75, 0.234, 15.296], [9.452, 6.497, 12.81], [4.203, 1.704, 15.879], [1.421, 5.887, 16.591], [5.107, 5.577, 17.384], [5.469, 4.425, 13.289]]}, "run_times": ["melt and quench of 2 cells with the learned potential PET-MAD, 64 runs (161 atoms): 2,073 to 7,025 s each on 4 vCPUs (AMD EPYC, Intel Xeon).", "r²SCAN relaxation, 128 runs (161 atoms): 112 to 794 s each on 16 vCPUs (AMD EPYC, Intel Xeon).", "HSE06 single point, 4 runs (161 atoms): 350 to 705 s each on 16 vCPUs (AMD EPYC, Intel Xeon)."]}